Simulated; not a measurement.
{"formula": "Cs3Ag2I2Br3", "space_group": "I4/mmm", "property": "band gap", "method": {"name": "HSE06, without phonons or spin–orbit coupling, but for the values that name the coupling", "program": "dft", "known_error": "In our tests on 80 compounds of Cu or Ag, HSE06 missed the measured gap by 0.35 eV on average, and was usually too narrow."}, "notes": ["HSE06's band edges were sought on its k-mesh, at points where the ground state's bands lie at or near their edges, and where its own levels pointed to a narrower gap. So a place that symmetry doesn't fix is usually taken from those bands, and is only rough.", "The change that spin–orbit coupling makes to the gap is from HSE06 made self-consistent with it.", "Coordinates of k are in the reciprocal axes of the conventional cell."], "values": {"band_gap_eV": 2.07, "gap_type": "indirect", "valence_top_at": "zone-boundary point k = (0.5, 0.5, 0.5)", "conduction_bottom_at": "zone-boundary point k = (0, 0, 1)", "least_direct_gap_eV": 3.28, "least_direct_gap_at": "near k = (0.06, 0.06, 1)", "band_gap_with_spin_orbit_eV": 2.05, "least_direct_gap_with_spin_orbit_eV": 2.96}, "structure": {"cell": {"a": 5.485, "c": 28.247}, "sites": [["Cs", "2a", 0, 0, 0], ["Cs", "4e", 0, 0, 0.3643], ["Ag", "4e", 0, 0, 0.2139], ["I", "4d", 0, 0.5, 0.25], ["Br", "2b", 0, 0, 0.5], ["Br", "4e", 0, 0, 0.1209]], "relaxed_in": "r²SCAN+rVV10", "starting_structure": "a calculated one from the Alexandria database"}, "ground_state": {"method": "r²SCAN+rVV10", "program": "dft", "energy_above_hull_meV_per_atom": 68, "band_gap_eV": 1.48, "band_gap_with_spin_orbit_eV": 1.46, "magnetic_order": "none"}, "run_times": {"this_property": ["HSE06 single point with band energies, 2 runs (10 atoms): 19 s (9 k-points, bands at 3 k-points) and 23 s (49 k-points, bands at 4 k-points) on 16 vCPUs (Intel Xeon).", "HSE06+SOC single point with band energies (10 atoms, 9 k-points, bands at 3 k-points): 1.8 min on 16 vCPUs (Intel Xeon).", "Together these used 40 vCPU-minutes."]}}